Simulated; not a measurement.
{"formula": "Y(OH)3", "space_group": "P6_3/m", "property": "point defect", "of": {"defect": "Hf on Y's site"}, "method": {"name": "r²SCAN supercell at one k-point, searched from several starting structures in PBEsol, corrected for its size, and set against HSE06's band edges", "program": "VASP 6.6.1, with our DFT code for the band edges and the permittivity, and pydefect 0.10.1 for the correction"}, "notes": ["Charges from +1 to −1 were calculated, in a supercell of 84 atoms whose images lie 9.5 Å apart. There, at one mean-value k-point, away from Γ, VASP relaxed eleven defect structures with PBEsol, and then, with r²SCAN, the best at each charge that the defect held. A relaxation stops, often at its first step in the second functional, once it is predicted to gain under 4 meV more in the first or 8 meV in the second, and that gain is counted. One that runs out of steps may have up to 50 meV left. The size correction (after Kumagai and Oba) uses a static permittivity of 7 to 43 by axis.", "Each charge's spin was chosen at a k-point that splits degenerate levels, and in PBEsol unless another came close there, so a higher one may be the true one. Only the nearest neighbours are listed, so longer bonds may be left out.", "Spin–orbit coupling is left out, though it is strong in the 5d shell of Hf, so any level or spin that involves that shell is less sure.", "The remaining notes are on the crystal's structure and ground state.", "The gap in r²SCAN is typically 20 to 30% too narrow, by our tests."], "caution": "Some of these results are doubtful; see the notes after them.", "structure": {"cell": {"a": 6.28, "c": 3.532}, "sites": [["Y", "2c", "1/3", "2/3", 0.25], ["O", "6h", 0.396, 0.0846, 0.25], ["H", "6h", 0.2767, 0.1381, 0.25]], "relaxed_in": "r²SCAN", "starting_structure": "a measured one from the Crystallography Open Database"}, "values": {"stable_charges": null, "transition_levels": null, "formation_energy_with_fermi_level_at_valence_band_top_eV": null, "formation_energy_with_fermi_level_in_mid_gap_eV": null}, "ground_state": {"method": "r²SCAN", "program": "our DFT code", "energy_above_hull_meV_per_atom": 0, "magnetic_order": "none"}, "notes_on_the_results": {"notes": ["The band edges are HSE06's, by our DFT code, 5.6 eV apart. Aligned by the mean electrostatic potential, HSE06's valence-band top lies 0.82 eV below r²SCAN's, and its conduction-band bottom 0.39 eV above r²SCAN's, whose gap is 4.35 eV with the supercell's settings. Unless it is said below, a deep level stays put while those edges move, so its depth changes by that edge's shift.", "The defect's levels aren't settled, since at a charge of −1 the whole cell rearranged.", "The study goes on without counting those runs of the defect, so none of the numbers below is settled. As the Fermi level rises through the gap, the defect's charge goes from +1 to 0, then −1. (+1/0) lies 4.81 eV above the valence-band top and 0.74 eV below the conduction-band bottom. (0/−1) lies 5.14 eV above the valence-band top and 0.42 eV below the conduction-band bottom.", "At a charge of +1, it has 9 O at 2.22 to 2.38 Å and 6 H at 2.67 Å, where Y had 9 O at 2.41 to 2.45 Å and 6 H at 2.76 Å. At a charge of 0, with one unpaired electron and 66% of the atoms' spin on eight O, it has 9 O at 2.21 to 2.42 Å and 6 H at 2.64 to 2.78 Å, where Y had 9 O at 2.41 to 2.45 Å and 6 H at 2.76 Å. At a charge of −1, it has 9 O at 2.18 to 2.48 Å and 6 H at 2.62 to 2.77 Å, where Y had 9 O at 2.41 to 2.45 Å and 6 H at 2.76 Å.", "Formation energy, not settled: 0.74 eV with the Fermi level in mid-gap (−2.03 eV at the valence-band top and 2.36 eV at the conduction-band bottom), under the conditions of growth that favour the defect most, with chemical potentials, counted from the elements at 0 K, of −7.98 eV for Hf and −7.46 eV for Y, in equilibrium with H₂ gas at 1000 K and 1 bar, solid H₂O from the Materials Project and solid HfO₂ from the Materials Project. Where the energy is below zero, the defect would form until it had moved the Fermi level.", "At a charge of 0 the defect can capture a hole from the valence-band top, which frees 4.81 eV. Its luminescence isn't settled, since its levels aren't, so these numbers are only for information. The atoms then move, by 1.4 amu^½ Å in mass-weighted distance, and give 1.22 eV to phonons, so the emission peaks at 3.60 eV. Of that relaxation, 0.37 eV is the correction for the cell's size, mostly for the ions' polarisation beyond it. The motion and its forces are only those within the cell. By the forces that set off that motion, the phonons' mean energy is 132 meV, and so the Huang–Rhys factor is 9.2. That makes the band 0.94 eV wide at half its height in the cold, and 0.95 eV at 300 K. The two states' parabolas cross 2.7 eV up, which is the classical barrier to capture without light. Any error in HSE06's gap passes into these energies.", "At a charge of −1 at least one starting structure didn't settle, or rearranged the whole cell, and is left out. Where Hf has a partly filled d or f shell, its levels are less sure, since r²SCAN misplaces such a shell.", "These further numbers aren't settled. Another state at a charge of −1 isn't counted, since the whole cell rearranged. If it is counted, then by r²SCAN's own states, at +1, 0 and −1, (+1/−1) lies 1.56 eV below the conduction-band bottom.", "The remaining notes are on the crystal's structure and ground state.", "Learned potentials relaxed some other structures of this formula and put them higher, and DFT didn't calculate them, so one may still be lower."], "on_the_method": {"known_error": "Twenty donors' levels were 0.15 eV from measured ones on average, but the seven deeper than 0.1 eV were 0.4 off and the worst 1.4; formation energies were 0.5 eV off for Schottky and Frenkel pairs, nearly all in halides, and a like calculation of neutral oxygen vacancies was 0.8 eV off."}}, "run_times": {"this_property": ["Our DFT code, r²SCAN single point (14 atoms, 112 k-points): 4 s on 4 vCPUs (Intel Xeon).", "Our DFT code, HSE06 single point (14 atoms, 54 k-points): 5 s on 16 vCPUs (Intel Xeon).", "Our DFT code, r²SCAN single point with band energies (14 atoms, 200 k-points, bands at 4 k-points): 6 s on 4 vCPUs (Intel Xeon).", "Our DFT code, r²SCAN DFPT Γ-point phonons, permittivity and Born charges with their ground state (14 atoms, 112 k-points, further k-points of its own for the field's response): 14 s on 16 vCPUs (AMD EPYC).", "pydefect, finite-size charge corrections, 19 runs: 2 to 4 s each on 4 vCPUs (AMD EPYC), summing to 62 s.", "Its runs, timed or not, include those on the perfect crystal, and any on an element, but not those behind its hull of competing phases."]}}